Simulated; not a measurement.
{"molecule": "RuI2", "what": "How ruthenium diiodide ionises, takes up an electron and breaks into ions, in the gas", "formula": "I2Ru", "about": "Each species is calculated as one molecule in vacuum, in its lowest form found. Molecules are chosen to fill series, and some have never been made.", "series": ["The ions of MI2, in the gas", "The ions of RuX2, in the gas", "The ions of RuOₙI2, in the gas", "The ions of Ru(allyl)₂₋ₙIₙ, in the gas", "The ions of RuIₙ, in the gas", "The ions of RuI2(CO)ₙ, in the gas", "Ions by the loss of I from MI2, in the gas", "Ions by the loss of X from RuX2, in the gas", "Ions by the loss of I from RuOₙI2, in the gas", "Ions by the loss of I from RuIₙ, in the gas", "Ions by the loss of I from RuI2(CO)ₙ, in the gas"], "method": {"program": "PySCF 2.15.1, with density fitting. Our own code converges most of its orbitals, by direct minimisation, moves the atoms, and does some of its sums in a faster order.", "structures": "Relaxed in ωB97X-D3(BJ) and def2-TZVP (def2-SVP on C and H past 12 atoms), with core potentials beyond Kr, and with diffuse s and p functions for an anion. Differences of its forces gave the harmonic vibrations. Hirshfeld's charges and spins rest on spherical, spin-restricted Hartree–Fock atoms in their ground configurations, with fractional fillings.", "search": "A neutral's shapes, conformers and spins were searched with the learned potential OrbMol-v2, and then with DFT. Each ion was relaxed in its likely spins, first in def2-SVP, from the neutral's structure, from forms that the potential proposed and, with up to 8 atoms, from stretched and bent ones. It's the lowest form that any start reached, even if its bonds changed. Other isomers weren't searched for, and may lie lower.", "energies": "Differences of single points on those structures, with all electrons and scalar relativity (X2C), in x2c-TZVPPall with diffuse s, p and d functions (on H, x2c-TZVPall with a diffuse s). Each electronic state is the lowest found in ωB97X-D3(BJ), and the other methods start from it. Open shells are unrestricted, and so is a singlet where that was found to lower it. The main method is ωB97M-V, whose VV10 term is added after convergence, and B2GP-PLYP is a double hybrid. Each species has the spin that is lowest in ωB97M-V, unless all three other functionals put another lower. PBE0, and r²SCAN more so, tend to spread a hole or an extra electron too widely, which makes such ions too stable. An anion counts only if it holds its electron, in ωB97M-V and at its own structure, since the energy of one that doesn't depends on the basis.", "CCSD(T)": "On BHandHLYP's determinant of the same state, in x2c-QZVPPall with diffuse s to f functions (on H, x2c-TZVPPall with diffuse s and p). The empty orbitals are cut to the natural ones with fillings over about 10⁻⁴, and MP2 adds the rest. The valence is correlated, with the outer core of groups 1 to 12 and the filled d shell of groups 13 and 14. It isn't extrapolated to a complete basis.", "shared_terms": "Every method's value includes the same spin–orbit shift, from two-component X2C with Boettger's screening, in a split-valence basis, with 30% exact and 70% non-collinear Slater exchange, whose spin part is scaled where a transition metal's spin would otherwise change. In tests that scaling itself lowered a state by up to 0.14 eV (2% of an ionisation energy), and which states had it isn't recorded. The shift can also miss much of a degenerate level's lowering, which matters most in small radicals of heavy metals. Adiabatic values and thresholds are for 0 K, with the same unscaled zero-point energies. Vertical ones have none. An affinity is positive where the anion lies below the neutral.", "neutrals_whose_search_was_refined_in_PBE0-D3(BJ)_in_dft": ["RuI2", "RuI"]}, "checks_against_measurements": ["On 24 measured vertical ionisation energies of transition metals' compounds (d⁰ and d¹⁰ halides and oxides, metallocenes and two carbonyls), ωB97M-V is off by a mean of 0.22 eV (2.3%), which passes the limit of 5% that was set beforehand, as do its trends. It had no case like this one, so this counts as unchecked.", "On 23 measured adiabatic ionisation energies of transition metals' compounds (small oxides, carbonyls, Cp compounds and three monofluorides), ωB97M-V is off by a mean of 0.22 eV (2.9%), which passes the limit of 5% that was set beforehand, as do its trends. It had no case like this one, so this counts as unchecked.", "On 36 measured adiabatic electron affinities of transition metals' compounds (mostly oxides and carbonyls, with only two halides), ωB97M-V is off by a mean of 0.20 eV (9.8%), which passes the limit of 12% that was set beforehand, as do its trends. It had no case like this one, so this counts as unchecked.", "On 14 measured vertical detachment energies (two thirds of them of metal halides' closed-shell anions), ωB97M-V is off by a mean of 0.13 eV (2.7%), but that is too few to judge. It gave no value for 1 more. Its mean signed error is -2.0%, and its largest is 0.22 eV. Its differences between related molecules are 17% off, and 5 of the 5 that are clearly not zero have the right sign. The other methods' mean errors are PBE0-D3(BJ) 11.1% on 14, r²SCAN-D4 15.0% on 14, B2GP-PLYP-D3(BJ) 5.4% on 14, CCSD(T) 1.2% on 14.", "On 16 measured thresholds of dissociative ionisation (of halomethanes, three hydrides and three carbonyls), ωB97M-V is off by a mean of 0.25 eV (2.1%), which passes the limit of 3% that was set beforehand, as do its trends. It had no case like this one, so this counts as unchecked.", "Vertical affinities and the other thresholds have no check of their own."], "check_of_the_search": "120 of these molecules, of up to 25 atoms, were drawn at random and calculated again from other starts, with twice the search. Of 63 main-group ones, 59 kept their ionisation energies and adiabatic affinity within 0.05 eV (about 0.5% of an ionisation energy), and in 1 a value changed by over 0.2 eV or only one search found the ion. Of 57 with a transition metal, 54 kept their ionisation energies and adiabatic affinity within 0.05 eV (about 0.5% of an ionisation energy), and in none a value changed by over 0.2 eV or only one search found the ion.", "check_in_a_second_code": "Psi4 1.11 repeated ωB97M-V's single points for 56 small molecules drawn at random, from its own first guess and with no search for the electronic state. Of 99 adiabatic ionisation energies and affinities, 88 agree within 0.02 eV (about 0.2% of an ionisation energy, or 1% of an affinity), and 9 differ by over 0.1 eV. In 8 of those Psi4's total energies are the higher, as they would be if it stopped in a higher state. The median difference is 0.3 meV. ", "doubts": ["ωB97X-D3(BJ)'s bonds from iodine to heavy atoms are often 1 to 2% shorter than PBE0-D3(BJ)'s, and probably too short and stiff. We estimate that this lowers every method's vertical affinity and detachment energy by about 0.05 eV for each iodine, and by up to 0.3 eV (10 to 17%) in SnI4.", "Some of these results are doubtful; see the notes after them."], "ionisation": {"vertical_ionisation_energy": {"eV": {"ωB97M-V": 9.29, "PBE0-D3(BJ)": 8.84, "r²SCAN-D4": 8.64, "B2GP-PLYP-D3(BJ)": 8.76, "CCSD(T)": 8.91}, "agreement": "They agree on its sign, and span 0.65 eV (7% of ωB97M-V's).", "of_which_eV": {"spin–orbit": -0.08}}, "adiabatic_ionisation_energy": {"eV": {"ωB97M-V": 9.08, "PBE0-D3(BJ)": 8.73, "r²SCAN-D4": 8.5, "B2GP-PLYP-D3(BJ)": 8.59, "CCSD(T)": 8.74}, "agreement": "They agree on its sign, and span 0.58 eV (6% of ωB97M-V's).", "of_which_eV": {"zero-point": 0.0, "spin–orbit": -0.06}}, "the_ion's_relaxation_from_the_neutral's_structure_in_ωB97M-V_eV": -0.23, "the_orbital_that_is_emptied_in_ωB97M-V": {"percent_on": {"Ru 4d": 100}, "rms_radius_Å": 1.0, "without_that_electron_it_is_a": "sextet"}}, "attachment": {"vertical_electron_affinity": {"eV": {"ωB97M-V": 3.06, "PBE0-D3(BJ)": 2.73, "r²SCAN-D4": 2.67, "B2GP-PLYP-D3(BJ)": 2.9, "CCSD(T)": 2.9}, "agreement": "They agree on its sign, and span 0.39 eV (13% of ωB97M-V's).", "of_which_eV": {"spin–orbit": -0.01}}, "adiabatic_electron_affinity": {"eV": {"ωB97M-V": 3.15, "PBE0-D3(BJ)": 2.8, "r²SCAN-D4": 2.73, "B2GP-PLYP-D3(BJ)": 2.98, "CCSD(T)": 2.98}, "agreement": "They agree on its sign, and span 0.42 eV (13% of ωB97M-V's).", "of_which_eV": {"zero-point": 0.0, "spin–orbit": 0.0}}, "anion's_vertical_detachment_energy": {"eV": {"ωB97M-V": 3.15, "PBE0-D3(BJ)": 2.81, "r²SCAN-D4": 2.74, "B2GP-PLYP-D3(BJ)": 2.99, "CCSD(T)": 2.97}, "agreement": "They agree on its sign, and span 0.41 eV (13% of ωB97M-V's).", "of_which_eV": {"spin–orbit": -0.01}}, "the_ion's_relaxation_from_the_neutral's_structure_in_ωB97M-V_eV": -0.09, "the_extra_electron's_orbital_in_the_relaxed_anion_in_ωB97M-V": {"percent_on": {"Ru 4d": 64, "Ru 5s": 28, "I 5p": 7}, "rms_radius_Å": 1.6, "without_that_electron_it_is_a": "quintet"}}, "breaking": {"a_threshold_is": "The least energy that an electron has to bring, for two parts at rest in their lowest forms. An ion can appear later than that, since no barrier or rate of breaking is calculated, and attachment happens only at the molecule's resonances, which aren't calculated either. A negative threshold means that the step gives out energy. To break a bond into neutrals or an ion pair, an electron usually has to excite the molecule first, which can take several eV more than the energy given. Only the breaks that are listed were calculated, and another, such as one within a ligand or the loss of H2 or HX, may need less.", "breaks": [{"parts": [{"species": "RuI", "name": "ruthenium monoiodide", "spins": {"RuI": "quartet", "RuI⁺": "quintet", "RuI⁻": "quintet"}, "in_ωB97M-V_eV": {"adiabatic ionisation energy": 7.99, "adiabatic electron affinity": 1.45}}, {"species": "I", "name": "iodine atom", "spins": {"I": "doublet", "I⁺": "triplet", "I⁻": "singlet"}, "in_ωB97M-V_eV": {"adiabatic ionisation energy": 10.32, "adiabatic electron affinity": 2.92}}], "thresholds": [{"bond dissociation energy at 0 K": "RuI2 → RuI + I", "eV": {"ωB97M-V": 2.46, "PBE0-D3(BJ)": 2.84, "r²SCAN-D4": 2.99, "B2GP-PLYP-D3(BJ)": 2.72, "CCSD(T)": 2.74}, "agreement": "They agree on its sign, and span 0.53 eV (22% of ωB97M-V's).", "of_which_eV": {"zero-point": -0.02, "spin–orbit": -0.3}}, {"dissociative ionisation": "e⁻ + RuI2 → RuI⁺ + I + 2 e⁻", "eV": {"ωB97M-V": 10.45, "PBE0-D3(BJ)": 10.58, "r²SCAN-D4": 10.65, "B2GP-PLYP-D3(BJ)": 10.51, "CCSD(T)": 10.51}, "agreement": "They agree on its sign, and span 0.20 eV (2% of ωB97M-V's).", "of_which_eV": {"zero-point": -0.01, "spin–orbit": -0.3}, "dissociation_energy_of_RuI2⁺_into_these_in_ωB97M-V_eV": 1.38}, {"dissociative ionisation": "e⁻ + RuI2 → RuI + I⁺ + 2 e⁻", "eV": {"ωB97M-V": 12.79, "PBE0-D3(BJ)": 13.2, "r²SCAN-D4": 13.37, "B2GP-PLYP-D3(BJ)": 12.99, "CCSD(T)": 13.0}, "agreement": "They agree on its sign, and span 0.58 eV (5% of ωB97M-V's).", "of_which_eV": {"zero-point": -0.02, "spin–orbit": -0.51}, "dissociation_energy_of_RuI2⁺_into_these_in_ωB97M-V_eV": 3.71}, {"dissociative attachment": "e⁻ + RuI2 → RuI⁻ + I", "eV": {"ωB97M-V": 1.01, "PBE0-D3(BJ)": 1.28, "r²SCAN-D4": 1.33, "B2GP-PLYP-D3(BJ)": 1.17, "CCSD(T)": 1.07}, "agreement": "They agree on its sign, and span 0.32 eV (32% of ωB97M-V's).", "of_which_eV": {"zero-point": -0.02, "spin–orbit": -0.29}, "dissociation_energy_of_RuI2⁻_into_these_in_ωB97M-V_eV": 4.16}, {"dissociative attachment": "e⁻ + RuI2 → RuI + I⁻", "eV": {"ωB97M-V": -0.46, "PBE0-D3(BJ)": -0.13, "r²SCAN-D4": -0.02, "B2GP-PLYP-D3(BJ)": -0.19, "CCSD(T)": -0.2}, "agreement": "They leave its sign open, as one is within 0.05 eV of zero, and span 0.44 eV (96% of ωB97M-V's).", "of_which_eV": {"zero-point": -0.02, "spin–orbit": 0.01}, "dissociation_energy_of_RuI2⁻_into_these_in_ωB97M-V_eV": 2.69}, {"ion pair": "e⁻ + RuI2 → RuI⁺ + I⁻ + e⁻", "eV": {"ωB97M-V": 7.53, "PBE0-D3(BJ)": 7.61, "r²SCAN-D4": 7.65, "B2GP-PLYP-D3(BJ)": 7.59, "CCSD(T)": 7.58}, "agreement": "They agree on its sign, and span 0.12 eV (2% of ωB97M-V's).", "of_which_eV": {"zero-point": -0.01, "spin–orbit": 0.0}}]}], "notes": ["In ωB97M-V the lowest dissociative ionisation here is e⁻ + RuI2 → RuI⁺ + I + 2 e⁻, at 10.45 eV. It's the lowest in the other methods too.", "In ωB97M-V the lowest dissociative attachment here is e⁻ + RuI2 → RuI + I⁻, at -0.46 eV. It's the lowest in the other methods too."]}, "structures": [{"species": "RuI2", "spin": "quintet", "⟨S²⟩_in_ωB97M-V": 6.01, "spins_relaxed": ["triplet", "quintet"], "in_ωB97X-D3(BJ)": {"parts": [{"part": "Ru", "count": 1, "Hirshfeld_charge_e": 0.41, "Hirshfeld_spin": 3.38}, {"part": "I", "count": 2, "distances_Å": {"Ru–I": 2.537}, "Hirshfeld_charge_e": -0.2, "Hirshfeld_spin": 0.31}], "angles_degrees": {"I–Ru–I": [180]}, "zero_point_energy_eV": 0.032, "harmonic_wavenumbers_cm⁻¹": "31 31 168 292", "atoms_Å": "Ru 0.000 0.000 0.000; I -2.137 0.517 1.265; I 2.137 -0.517 -1.265"}}, {"species": "RuI2⁺", "spin": "sextet", "⟨S²⟩_in_ωB97M-V": 8.77, "spins_relaxed": ["doublet", "quartet", "sextet"], "electronic_energies_of_other_low_spins_over_this_one_eV": {"quartet": {"ωB97M-V": -0.16, "PBE0-D3(BJ)": 0.0, "r²SCAN-D4": 0.03, "B2GP-PLYP-D3(BJ)": 0.08}}, "starts_relaxed": {"by the learned potential": 48, "by DFT": 19}, "in_ωB97X-D3(BJ)": {"parts": [{"part": "Ru", "count": 1, "Hirshfeld_charge_e": 0.64, "Hirshfeld_spin": 3.53}, {"part": "I", "count": 2, "distances_Å": {"Ru–I": 2.463}, "Hirshfeld_charge_e": 0.18, "Hirshfeld_spin": 0.73}], "angles_degrees": {"I–Ru–I": [124]}, "zero_point_energy_eV": 0.036, "harmonic_wavenumbers_cm⁻¹": "47 237 303", "atoms_Å": "Ru 0.000 0.000 0.000; I -1.884 1.476 0.581; I 1.768 0.582 -1.612"}}, {"species": "RuI2⁻", "spin": "quartet", "⟨S²⟩_in_ωB97M-V": 3.76, "spins_relaxed": ["doublet", "quartet", "sextet"], "starts_relaxed": {"by the learned potential": 48, "by DFT": 13}, "in_ωB97X-D3(BJ)": {"parts": [{"part": "Ru", "count": 1, "Hirshfeld_charge_e": -0.07, "Hirshfeld_spin": 2.73}, {"part": "I", "count": 2, "distances_Å": {"Ru–I": 2.603}, "Hirshfeld_charge_e": -0.46, "Hirshfeld_spin": 0.13}], "angles_degrees": {"I–Ru–I": [180]}, "zero_point_energy_eV": 0.029, "harmonic_wavenumbers_cm⁻¹": "44 44 138 240", "atoms_Å": "Ru 0.000 0.000 0.000; I 2.225 1.053 -0.845; I -2.226 -1.051 0.845"}}], "notes_on_the_results": {"doubts": ["ωB97M-V is 0.38 eV from CCSD(T) for the vertical ionisation energy, so the main value is unsure.", "The spin–orbit shift, which is only rough for a transition metal's ions, is 0.51 eV for e⁻ + RuI2 → RuI + I⁺ + 2 e⁻ (and over 0.3 eV for 1 more threshold).", "The methods disagree on the spin of RuI2⁺: the quartet is lower in ωB97M-V, by up to 0.16 eV. The relaxed RuI2⁺ is taken as the sextet in every method."]}, "run_times": ["ωB97X-D3(BJ) relaxations of a neutral species, with its vibrations, and its single points in four functionals and with spin–orbit coupling, and its ions at that structure, its Hartree–Fock orbitals and its dipole in small fields, in PySCF, 3 runs (1 to 3 atoms): 43 to 1,109 s each on 4 vCPUs (AMD EPYC, Intel Xeon).", "CCSD(T) in a quadruple-zeta basis, in PySCF, 9 runs (2 to 3 atoms): 108 to 672 s each on 8 vCPUs (AMD EPYC, Intel Xeon).", "search over the ions' shapes, conformers and spins, with the learned potential OrbMol-v2 (3 atoms): 27 s on 4 vCPUs (Intel Xeon).", "ωB97X-D3(BJ) relaxations of a cation, with its vibrations, and its single points in four functionals and with spin–orbit coupling, in PySCF, 3 runs (1 to 3 atoms): 61 to 1,652 s each on 4 vCPUs (AMD EPYC, Intel Xeon).", "ωB97X-D3(BJ) relaxations of an anion, with its vibrations, and its single points in four functionals and with spin–orbit coupling, in PySCF, 3 runs (1 to 3 atoms): 39 to 792 s each on 4 vCPUs (AMD EPYC, Intel Xeon).", "CCSD(T) in a quadruple-zeta basis, in PySCF, 3 runs (1 atoms): 11 to 45 s each on 4 vCPUs (AMD EPYC)."]}